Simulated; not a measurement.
{"formula": "Hf9W4Fe", "space_group": "P6_3/mmc", "property": "relaxed structure and formation energy", "method": {"name": "r²SCAN", "program": "dft", "known_error": "On magnetic metals in our tests, it missed measured formation enthalpies by 0.08 eV per atom and volumes by 2% on average. Its competing phases and elements may have used any of our builds. Put on one zero, their energies agreed within 0.13 meV per atom in nine of ten, but about one magnetic run in fifty ended in another state."}, "notes": ["A learned potential took the relaxation's first steps, and DFT finished it. No distortion of lower symmetry was looked for, except any that an order of spins or orbitals brings, so the crystal may be unstable against one.", "The values with spin–orbit coupling rest on a further run, with no atom moved and the spins started along c. All the others leave it out.", "The hull is built from a list of measured and predicted phases of these elements, in the same method. Most of those were relaxed by a learned potential and then loosely by DFT, which in a few left the potential's cell as it was.", "In our tests the cohesive energies of 22 transition metals missed by 0.4 eV per atom on average, and a compound carries its elements' errors in proportion.", "The states at the Fermi level are averaged over about 0.1 eV.", "A label such as Hf1 counts that element's sites, in the structure's order.", "The formation energy is relative to hcp Hf, bcc W and ferromagnetic bcc Fe.", "Our list of phases has no other structure of this formula, so none was compared.", "r²SCAN puts the magnetic metals Cr, Fe and Co too low in energy beside many of their compounds, so one that has been made can seem unstable, most of all where that element is among its competing phases. In our tests, the formation energies of CoSb, Co₂P, Zr₂Co, HfCo₂, FeGe, FeSi and Cr₃Si lay about 0.1 to 0.2 eV per atom above measured ones, but those of Pt's alloys with Cr or Fe (CrPt₃, FePt, FePt₃ and Fe₃Pt) lay about as far below.", "r²SCAN can give a metal moments that are too large, or that the real one lacks, and can choose the wrong order."], "caution": "Some of these results are doubtful; see the notes after them.", "values": {"formation_energy_eV_per_atom": -0.054, "energy_above_hull_meV_per_atom": 45, "cohesive_energy_eV_per_atom": 6.75, "band_gap_eV": 0.0, "states_at_fermi_level_per_eV_per_atom": 0.93, "unenhanced_sommerfeld_coefficient_mJ_per_K2_per_mol_of_atoms": 2.19, "density_g_per_cm3": 14.46, "volume_Å3_per_atom": 19.67, "magnetic_order": "antiferromagnetic", "kind_of_order_is_decided_in_this_method": false, "net_moment_μB_per_formula_unit": 0.0, "formation_energy_with_spin_orbit_eV_per_atom": -0.054, "band_gap_with_spin_orbit_eV": 0.0, "states_at_fermi_level_with_spin_orbit_per_eV_per_atom": 0.98, "dimensions_of_bonding": 3, "is_polar": false, "nearest_neighbours_Å": {"Hf–Fe": 2.56, "W–W": 2.69, "Hf–W": 2.9}, "neighbours": {"Hf1": "2 W at 2.90 Å, 1 Fe at 3.12 Å and 10 Hf (4 at 3.17, 4 at 3.25 and 2 at 3.28 Å)", "Hf2": "1 Fe at 2.56 Å, 4 W (1 at 2.94, 1 at 3.06 and 2 at 3.08 Å) and 9 Hf at 3.17 to 3.44 Å", "W1": "6 W at 2.69 Å and 6 Hf at 3.06 Å [icosahedron]", "W2": "4 W (2 at 2.69 and 2 at 2.90 Å) and 8 Hf (2 at 2.90, 2 at 2.94 and 4 at 3.08 Å) [icosahedron]", "Fe": "9 Hf (6 at 2.56 and 3 at 3.12 Å)"}, "lowest_mixture_of_other_formulas": [{"formula": "Hf", "share_of_atoms": 0.464}, {"formula": "HfW2", "space_group": "Fd-3m", "share_of_atoms": 0.429, "formation_energy_eV_per_atom": -0.166, "structure_is_from": "the Materials Project"}, {"formula": "HfFe2", "space_group": "Fd-3m", "share_of_atoms": 0.107, "formation_energy_eV_per_atom": -0.256, "structure_is_from": "the Materials Project"}], "energy_above_that_mixture_meV_per_atom": 45}, "structure": {"cell": {"a": 8.68, "c": 8.441}, "sites": [["Hf", "6h", 0.5406, 0.0812, 0.25], ["Hf", "12k", 0.201, 0.402, 0.0592], ["W", "2a", 0, 0, 0], ["W", "6h", 0.8887, 0.7774, 0.25], ["Fe", "2c", "1/3", "2/3", 0.25]], "relaxed_in": "r²SCAN", "before_relaxation": {"source": "a calculated one from the Materials Project", "space_group": "P6_3/mmc", "cell": {"a": 8.714, "c": 8.44}, "sites": [["Hf", "6h", 0.54, 0.08, 0.25], ["Hf", "12k", 0.2011, 0.4022, 0.0591], ["W", "2a", 0, 0, 0], ["W", "6h", 0.8877, 0.7754, 0.25], ["Fe", "2c", "1/3", "2/3", 0.25]]}}, "notes_on_the_results": {"notes": ["The relaxed crystal is itself among the listed phases, one from the Materials Project, and the Materials Project or the COD lists a sample in its space group.", "The magnetic order is undecided, since the lowest states are too close to rank with confidence."]}, "run_times": {"relaxation_and_ground_state": ["The learned potential PET-OMat, first guess at the structure, which DFT may not use (28 atoms): 7 s on 4 vCPUs (Intel Xeon).", "r²SCAN single point (28 atoms, 3×3×3 k-mesh, spin-polarised): 1.8 min on 4 vCPUs (Intel Xeon Platinum 8488C).", "r²SCAN single point (28 atoms, 6×6×6 k-mesh, spin-polarised): 75 s on 16 vCPUs (AMD EPYC).", "r²SCAN relaxation (28 atoms, 5×5×5 k-mesh, spin-polarised, 5 steps): 80 s on 16 vCPUs (AMD EPYC).", "r²SCAN single point, 15 runs: from 17 s (28 atoms, 5×5×5 k-mesh, light settings) to 6.9 min (56 atoms, 108 k-points, spin-polarised) on 16 vCPUs, summing to 40 min.", "r²SCAN relaxation, 2 runs (spin-polarised): 73 s (28 atoms, 80 k-points, 6 steps) and 7.8 min (56 atoms, 45 k-points, 5 steps) on 16 vCPUs (AMD EPYC).", "r²SCAN single point with band energies (56 atoms, 108 k-points, bands at 89 k-points, spin-polarised): 14 min on 16 vCPUs (AMD EPYC).", "r²SCAN single point with density of states (56 atoms, 24 k-points, 192-point k-mesh for the density of states, spin-polarised): 4.9 min on 16 vCPUs (AMD EPYC).", "r²SCAN+SOC single point with density of states (56 atoms, 24 k-points, 192-point k-mesh for the density of states): 25 min on 16 vCPUs (AMD EPYC).", "Together these used 26 vCPU-hours."]}}